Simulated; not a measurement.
{"formula": "ThOI", "space_group": "R-3m", "property": "orbital make-up of the electronic states", "method": {"name": "r²SCAN+rVV10, with Löwdin's projections of the states", "program": "our DFT code", "known_error": "In our tests on 61 crystals, our DFT code and VASP agreed within 0.05 eV on a centre and 1 point on a share nine times in ten, but another choice of orbitals often changes a share by 10 to 60% of itself, and typically moves a centre by 0.1 eV, or by 0.3 for an early metal's d and 0.7 for a metal's p."}, "notes": ["Our DFT code projects the states on free atoms' orbitals, made orthogonal by Löwdin's method, and our own script averages over energy, so counts and shares are approximate.", "A shell's centre is the mean energy of the middle 80% of its filled states, over all its element's atoms, and its marks are the means around their 10% and 90% points. Its count includes its share of the bonds, so a formally empty shell has one too.", "What a shell has below the lowest energy that is counted, as in the 2s bands of N, O and F, is left out, so its count can be short.", "Energies are from the valence-band top, and states are counted down to −12 eV. A shell may have gaps between its marks, so its centre is a mean and needn't be a level. Weight in a distant band can pull a mark far out, and the centre too.", "The shares of the highest filled and the lowest empty state are means over any states that are degenerate with them. Those within 0.3 eV can differ, since a flatter band nearby can outweigh that state.", "In reality the 5f states of Th are much changed by spin–orbit coupling and by correlation, which are left out, so their figures are only a rough guide.", "The rest of the states lies in shells that aren't named, such as most elements' outer s, or in no orbital, as between the atoms. Most metals' empty p shells aren't projected on, so their neighbours' counts and shares take in part of that weight.", "The d shell of Th is wide enough to take in part of the neighbours' states, so its weight in the filled states can be too high.", "The f shell of Th is empty in the free atom, so its count is mixed in from other states, and its weight in the filled states depends much on the projection.", "r²SCAN puts the empty f levels of Th too low, so their share of the lowest empty states can be too high.", "These states are calculated without spin–orbit coupling, which would split I 5p, Th 5f and Th 6d."], "caution": "The crystal's structure or ground state is in some doubt; see the notes after the results.", "values": {"filled_shells": {"Th 6d": {"electrons_per_atom": 1.8, "centre_eV": -4.47, "lower_mark_eV": -6.8, "upper_mark_eV": -0.2}, "Th 5f": {"electrons_per_atom": 0.7, "centre_eV": -3.05, "lower_mark_eV": -6.5, "upper_mark_eV": -0.1}, "O 2p": {"electrons_per_atom": 4.6, "centre_eV": -6.14, "lower_mark_eV": -6.9, "upper_mark_eV": -4.8}, "I 5p": {"electrons_per_atom": 5.2, "centre_eV": -4.19, "lower_mark_eV": -5.4, "upper_mark_eV": -3.3}}, "shares_within_0.3_eV_of_the_valence_band_top_percent": {"Th 6d": 43, "Th 5f": 32, "O 2p": 8, "I 5p": 4, "the rest": 13}, "shares_within_0.3_eV_of_the_conduction_band_bottom_percent": {"Th 5f": 46, "Th 6d": 38, "I 5p": 5, "O 2p": 1, "the rest": 9}, "shares_of_the_highest_filled_state_percent": {"Th 6d": 38, "Th 5f": 37, "O 2p": 9, "I 5p": 3, "the rest": 14}, "shares_of_the_lowest_empty_state_percent": {"Th 5f": 42, "Th 6d": 38, "I 5p": 7, "the rest": 13}}, "structure": {"cell": {"a": 4.097, "c": 32.559}, "sites": [["Th", "6c", 0, 0, 0.2091], ["O", "6c", 0, 0, 0.1375], ["I", "6c", 0, 0, 0.3867]], "relaxed_in": "r²SCAN+rVV10", "starting_structure": "a calculated one from the Alexandria database"}, "ground_state": {"method": "r²SCAN+rVV10", "program": "our DFT code", "energy_above_hull_meV_per_atom": 3, "magnetic_order": "none"}, "notes_on_the_results": {"notes": ["The remaining notes are on the crystal's structure and ground state.", "At its size, the gap in r²SCAN+rVV10 is typically 20 to 40% too narrow, by our tests, and can be under half the real one."]}, "run_times": {"this_property": ["Our DFT code, r²SCAN+rVV10 single point with density of states (6 atoms, 8×8×8 k-mesh, 16×16×16 k-mesh for the density of states): 26 s on 16 vCPUs (Intel Xeon)."]}}